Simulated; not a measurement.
{"formula": "RuSbO4", "space_group": "I4_1md", "property": "spontaneous polarisation and its reversal", "method": {"name": "r²SCAN, with a search for a non-polar structure from which the Berry phase could be followed, at 0 K", "program": "The DFT code, with our own scripts for that search", "known_error": "The error of these figures isn't known, since our tests against measurement counted no such run."}, "notes": ["The search went on to far references, which take a large shear, or a shift of over 1.2 Å for some atom or 0.56 Å as a root mean square.", "The values leave out spin–orbit coupling.", "The remaining notes are on the crystal's structure and ground state.", "The magnetic orders were compared without spin–orbit coupling, which is strong on Ru, and can change which is lowest.", "r²SCAN can choose the wrong magnetic order, or give one to a crystal that really has none."], "caution": "Some of these results are doubtful; see the notes after them.", "structure": {"cell": {"a": 6.551, "c": 6.303}, "sites": [["Ru", "4a", 0, 0, 0], ["Sb", "4a", 0, 0, 0.4913], ["O", "8b", 0, 0.1923, 0.7377], ["O", "8b", 0, 0.1953, 0.248]], "relaxed_in": "r²SCAN", "starting_structure": "a calculated one from the Alexandria database"}, "values": {"spontaneous_polarisation_μC_per_cm2": null, "switching_barrier_upper_bound_meV_per_atom": null, "polar_well_depth_upper_bound_meV_per_atom": null, "ideal_switching_field_upper_bound_MV_per_cm": null}, "ground_state": {"method": "r²SCAN", "program": "dft", "energy_above_hull_meV_per_atom": 0, "magnetic_order": "antiferromagnetic"}, "notes_on_the_results": {"notes": ["No polarisation or barrier is given. The reference is a non-polar structure halfway to the reversed crystal, but it came out with no gap, or one under 0.15 eV, which in a magnet may be a failing of the calculation. Each atom is taken straight to a nearby place of its kind in the reversed copy, so routes on which a group turns far, and most on which layers slide, aren't tried.", "Relaxed with its symmetry held, the reference has space group I4_1/amd, and came out 575 meV per atom above the crystal.", "With its own axes and origin (choice 2), it has a = 6.597 Å and c = 7.081 Å, with Ru at 4a (0, 0.75, 0.125), Sb at 4b (0, 0.25, 0.375) and O at 16h (0, 0.0457, 0.1699).", "The reference lies so high that it says little of how firmly the crystal is polar, and no depth is given for the polar well.", "A far one, in space group C2/c, lies 230 meV per atom above the crystal. It gives no polarisation, since it came out with no gap, or one under 0.15 eV, which in a magnet may be a failing of the calculation.", "The remaining notes are on the crystal's structure and ground state.", "Without a U, the gap in r²SCAN of a compound with moments on an open d shell can be several times too narrow."]}, "run_times": {"this_property": ["r²SCAN relaxation, 11 runs (12 atoms, spin-polarised): from 14 s (256 k-points, 6 steps) to 70 s (288 k-points, 9 steps) on 16 vCPUs, summing to 7.0 min.", "r²SCAN single point, 3 runs (12 atoms, spin-polarised): from 16 s (576 k-points) to 21 s (8×8×8 k-mesh) on 16 vCPUs (AMD EPYC), summing to 56 s.", "Together these used 2.1 vCPU-hours."]}}